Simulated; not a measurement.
{"formula": "Ag4MgF7", "space_group": "C2/m", "property": "band gap", "method": {"name": "HSE06, without phonons or spin–orbit coupling", "program": "dft", "known_error": "In our tests HSE06 and r²SCAN disagreed on which magnets are half-metals, as on Co₂MnSi and Co₂FeSi, and we have no test of one spin's gap against measurement."}, "notes": ["HSE06 exaggerates a metal's splitting of the spins, and can make a half-metal of one that really has no such gap, or no moments.", "The calculation keeps the crystal's symmetry, so it could miss a gap that needs orbitals or charges to order, or atoms to pair.", "The remaining notes are on the crystal's structure and ground state.", "Without a U, r²SCAN can turn an insulating oxide or halide with moments into a metal.", "r²SCAN can give a metal moments that are too large, or that the real one lacks, and can choose the wrong order."], "caution": "The crystal's structure or ground state is in some doubt; see the notes after the results.", "structure": {"cell": {"a": 15.988, "b": 3.761, "c": 5.452, "beta": 104.96}, "sites": [["Ag", "4i", 0.3119, 0, 0.8369], ["Ag", "4i", 0.4111, 0, 0.4024], ["Mg", "2a", 0, 0, 0], ["F", "2b", 0, 0.5, 0], ["F", "4i", 0.0692, 0, 0.3565], ["F", "4i", 0.1136, 0, -0.0967], ["F", "4i", 0.2627, 0, 0.2958]], "relaxed_in": "r²SCAN", "starting_structure": "a calculated one from the Alexandria database"}, "values": {"band_gap_eV": 0.0, "gap_of_one_spin_eV": 2.98, "sizes_of_the_largest_moments_within_atomic_spheres_μB": {"Ag": 0.21}}, "ground_state": {"method": "r²SCAN", "program": "dft", "energy_above_hull_meV_per_atom": 46, "band_gap_eV": 0.0, "magnetic_order": "ferromagnetic", "kind_of_order_is_decided_in_this_method": false}, "notes_on_the_results": {"notes": ["It is a half-metal in HSE06: the majority spin has a gap of 2.98 eV, with the Fermi level about 0.5 eV above the gap's lower edge.", "In r²SCAN it isn't a half-metal.", "The remaining notes are on the crystal's structure and ground state.", "The crystal's relaxation moved far from the starting structure.", "The magnetic order is undecided, since the lowest states are too close to rank with confidence.", "The ground state's Fermi level lies about 0.4 eV below a gap of about 1.2 eV, with 1 hole between them for every 12 atoms."]}, "run_times": {"this_property": ["HSE06 single point with band energies (12 atoms, 135 k-points, bands at 11 k-points, spin-polarised): 58 s on 16 vCPUs (AMD EPYC).", "PBEsol+U single point (12 atoms, 15 k-points, spin-polarised): 11 s on 4 vCPUs (AMD EPYC).", "HSE06 single point (12 atoms, 135 k-points, spin-polarised): 52 s on 16 vCPUs (AMD EPYC).", "Together these used 30 vCPU-minutes."]}}